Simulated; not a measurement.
{"material": "amorphous La₅₄Al₄₆ oxide", "family": "amorphous high-κ oxides", "design": {"base": "La", "second": "Al", "second_percent": 46, "third": null, "third_percent": 0, "fourth": null, "fourth_percent": 0, "nitrogen": 0}, "nominal_atomic_percent": {"Al": 18.4, "La": 21.6, "O": 60.0}, "method": "One cell of this glass, which learned potentials quenched from the melt and DFT then relaxed. One cell's values scatter about the glass's. Springs kept the hot anions from pairing. So fast a quench leaves more disorder than a real glass has, and the composition may really crystallise or unmix. VASP then calculated the cells in r²SCAN+rVV10 at one k-point, without spin. A cell counts as relaxed if no force is over 0.15 eV/Å. A learned potential proposes how the ions follow a strain or a field, and directions in which it slides are pinned. That can leave one cell's modulus a fifth too high. The moduli are Voigt's averages, an upper bound. Neighbours are counted within 1.32 times the cation's usual distance to its three nearest anions, and their means are over the cations. The mean bond length averages each kind of bond's median. The formation energy is from the elements' crystals and molecules, whose runs had their own cutoff and k-meshes, with no correction. The electrons' responses are plain r²SCAN's. The spectrum is of independent electrons on a finer mesh, with the empty bands raised by HSE06's shift. Tauc's line is fitted where α is 30,000 to 200,000 per cm, and no gap is given where it ends well below the cells' lowest transitions. The index is at 633 nm, from ε∞ in a finite field, with that spectrum's dispersion.", "check_against_measurements": {"summary": "Against measurements on dense films and bulk glasses of oxides and oxynitrides, this method's mean error, and its root-mean-square error in a change, were: density 1% low and 5% (45 cases); Young's modulus 18% low and 21% (29 cases); index 1% high and 3% (34 cases); dielectric constant κ 3% low and 37% (76 cases); Tauc gap 13% low and 23% (31 cases, and 1 with no value). Over amorphous materials of all sorts, they were 1% high and 2% for 50 bond lengths, and 1% high and 13% for 53 coordination numbers. No formation energy or thermal conductivity was compared.", "properties": {"density": {"bar": "met", "least_change_taken_as_resolved": "12%"}, "Young's modulus": {"bar": "missed, with an error in a change of 21% (23% among films), against a bar of 11% and 64% for predicting no change", "least_change_taken_as_resolved": "26%"}, "refractive index": {"bar": "missed, with an error in a change of 4.1% among films, against a bar of 3.5% and 19% for predicting no change", "least_change_taken_as_resolved": "7%"}, "dielectric constant κ": {"bar": "missed, with an error in a change of 37% (45% among films), against a bar of 15% and 90% for predicting no change", "least_change_taken_as_resolved": "57%"}, "Tauc gap": {"bar": "missed, with an error in a change of 23%, against a bar of 9% and 39% for predicting no change", "least_change_taken_as_resolved": "26%"}, "mean bond length": {"bar": "missed, with an error in a change of 2.7% among films, against a bar of 2% and 22% for predicting no change", "least_change_taken_as_resolved": "4%"}, "mean coordination number": {"bar": "missed, with an error in a change of 13% (15% among films), against a bar of 10% and 69% for predicting no change", "least_change_taken_as_resolved": "17%"}}}, "known_limit": "In the comparison with measurements, five of nine films with much La or Zr had a calculated κ of 1.6 to 1.8 times the measured one, though two of LaLuO₃ had a third too little. So a rise in κ that comes from adding either may not be real.", "atoms_in_the_cell": {"Al": 18, "La": 22, "O": 60}, "density_g_per_cm3": 5.048, "youngs_modulus_gpa": 85.258, "mean_coordination": 5.5, "mean_bond_length_angstrom": 2.255, "formation_energy_ev_per_atom": -3.496, "static_dielectric_constant": 16.3, "refractive_index": 1.903, "tauc_gap_ev": 5.428, "bulk_modulus_gpa": 90.842, "shear_modulus_gpa": 31.728, "electronic_dielectric_constant": 3.532, "hse06_gap_between_levels_at_gamma_ev": 4.865, "failures": [], "structure_from_the_learned_potential": {"cubic_cell_side_angstrom": 11.407, "positions_angstrom": {"Al": [[2.742, 9.024, 8.216], [5.72, 10.034, 2.072], [7.041, 5.192, 6.338], [7.622, 4.195, 11.068], [3.991, 6.147, 6.689], [11.034, 5.129, 9.486], [8.467, 0.973, 1.903], [5.115, 10.998, 7.29], [1.636, 2.855, 3.602], [3.289, 2.384, 9.518], [8.376, 6.327, 8.881], [7.761, 7.106, 3.795], [5.334, 9.128, 4.762], [0.321, 5.605, 4.09], [8.847, 9.685, 2.632], [7.922, 9.766, 0.04], [10.731, 8.553, 4.627], [3.413, 5.203, 3.591]], "La": [[2.348, 10.696, 5.34], [11.247, 7.914, 7.608], [8.579, 4.029, 3.156], [11.335, 9.392, 11.117], [4.278, 2.995, 6.21], [0.647, 0.194, 2.073], [10.246, 0.927, 4.858], [3.739, 10.365, 11.118], [0.124, 0.422, 8.672], [0.936, 3.714, 7.178], [8.667, 2.557, 7.613], [6.482, 0.96, 10.27], [5.823, 6.72, 1.051], [8.455, 10.209, 7.705], [2.263, 6.296, 10.555], [6.767, 1.035, 4.614], [9.974, 6.452, 0.875], [5.747, 8.155, 8.64], [5.359, 4.609, 9.271], [2.379, 8.195, 2.582], [11.03, 2.798, 0.214], [4.075, 3.065, 1.183]], "O": [[8.459, 11.254, 3.325], [6.648, 9.749, 10.246], [9.157, 8.548, 11.319], [9.998, 6.5, 9.465], [0.861, 7.457, 0.756], [7.438, 3.056, 9.755], [7.225, 2.086, 2.511], [9.187, 8.288, 3.673], [0.704, 9.489, 3.938], [6.441, 3.497, 6.124], [4.335, 0.594, 6.076], [3.775, 1.303, 10.807], [2.035, 8.627, 9.765], [0.741, 3.953, 4.704], [3.338, 3.399, 3.714], [4.571, 8.773, 1.488], [2.028, 10.091, 1.175], [10.523, 5.366, 2.867], [7.948, 7.843, 8.148], [6.25, 7.904, 3.962], [3.576, 8.994, 4.54], [1.974, 2.07, 8.433], [1.889, 6.051, 3.46], [5.371, 11.356, 0.988], [4.64, 6.742, 10.29], [4.172, 5.614, 5.063], [9.232, 0.715, 8.835], [8.931, 2.703, 4.959], [6.465, 0.262, 8.12], [4.07, 5.48, 1.978], [0.248, 4.99, 11.108], [1.39, 1.208, 4.232], [5.714, 6.068, 7.23], [5.984, 4.137, 0.355], [4.068, 10.171, 8.499], [3.314, 4.695, 7.451], [4.75, 2.513, 8.544], [7.817, 6.283, 2.213], [10.032, 1.776, 2.159], [10.643, 3.537, 8.943], [5.647, 10.559, 3.735], [3.451, 7.621, 7.457], [10.338, 10.083, 1.829], [11.025, 1.767, 6.823], [0.926, 5.777, 8.505], [0.31, 0.552, 11.057], [7.845, 5.763, 4.905], [11.285, 6.947, 5.19], [8.241, 0.122, 0.365], [7.439, 5.841, 10.319], [7.341, 9.328, 1.696], [1.511, 9.8, 7.264], [10.586, 9.627, 8.895], [5.785, 9.57, 6.434], [1.482, 2.635, 1.851], [8.186, 5.044, 7.685], [9.049, 4.128, 0.62], [10.21, 9.419, 6.06], [3.292, 3.921, 10.492], [8.342, 0.42, 6.084]]}}, "structure_relaxed_by_dft": {"cubic_cell_side_angstrom": 11.398, "positions_angstrom": {"Al": [[2.735, 9.032, 8.202], [5.712, 10.05, 2.077], [7.045, 5.19, 6.346], [7.608, 4.195, 11.068], [3.989, 6.147, 6.686], [11.024, 5.116, 9.465], [8.454, 0.967, 1.905], [5.108, 11.0, 7.3], [1.65, 2.853, 3.584], [3.272, 2.383, 9.509], [8.374, 6.329, 8.886], [7.767, 7.095, 3.801], [5.337, 9.13, 4.77], [0.335, 5.597, 4.1], [8.837, 9.663, 2.62], [7.906, 9.751, 0.042], [10.729, 8.55, 4.619], [3.428, 5.204, 3.58]], "La": [[2.359, 10.694, 5.316], [11.243, 7.911, 7.601], [8.572, 4.017, 3.163], [11.328, 9.38, 11.106], [4.273, 3.0, 6.213], [0.652, 0.197, 2.059], [10.233, 0.875, 4.848], [3.74, 10.359, 11.118], [0.125, 0.418, 8.646], [0.939, 3.701, 7.165], [8.663, 2.543, 7.602], [6.472, 0.977, 10.258], [5.83, 6.735, 1.042], [8.451, 10.197, 7.699], [2.26, 6.291, 10.539], [6.761, 1.058, 4.614], [9.978, 6.432, 0.886], [5.736, 8.158, 8.64], [5.351, 4.604, 9.263], [2.384, 8.19, 2.584], [11.025, 2.793, 0.199], [4.039, 3.055, 1.165]], "O": [[8.438, 11.232, 3.318], [6.616, 9.716, 10.257], [9.145, 8.529, 11.351], [9.999, 6.499, 9.468], [0.85, 7.449, 0.754], [7.431, 3.057, 9.753], [7.212, 2.089, 2.499], [9.194, 8.268, 3.66], [0.705, 9.494, 3.931], [6.443, 3.493, 6.135], [4.332, 0.606, 6.081], [3.737, 1.305, 10.81], [1.993, 8.614, 9.729], [0.773, 3.947, 4.709], [3.358, 3.391, 3.68], [4.57, 8.783, 1.489], [2.026, 10.067, 1.166], [10.521, 5.347, 2.884], [7.939, 7.837, 8.141], [6.273, 7.918, 3.981], [3.584, 8.98, 4.541], [1.984, 2.056, 8.39], [1.896, 6.042, 3.455], [5.355, 11.382, 1.003], [4.626, 6.749, 10.284], [4.178, 5.589, 5.068], [9.217, 0.711, 8.849], [8.931, 2.669, 4.937], [6.463, 0.268, 8.124], [4.071, 5.528, 1.97], [0.261, 4.974, 11.081], [1.398, 1.211, 4.205], [5.714, 6.064, 7.236], [5.97, 4.124, 0.351], [4.062, 10.169, 8.514], [3.321, 4.692, 7.463], [4.754, 2.503, 8.563], [7.812, 6.273, 2.217], [10.029, 1.761, 2.158], [10.635, 3.514, 8.937], [5.622, 10.569, 3.742], [3.441, 7.617, 7.457], [10.33, 10.09, 1.837], [11.015, 1.745, 6.801], [0.907, 5.763, 8.458], [0.325, 0.551, 11.025], [7.845, 5.749, 4.908], [11.285, 6.946, 5.196], [8.22, 0.116, 0.369], [7.432, 5.841, 10.321], [7.32, 9.323, 1.699], [1.511, 9.827, 7.254], [10.56, 9.611, 8.884], [5.778, 9.572, 6.446], [1.495, 2.644, 1.827], [8.191, 5.041, 7.691], [9.043, 4.114, 0.618], [10.199, 9.434, 6.039], [3.252, 3.926, 10.464], [8.317, 0.416, 6.075]]}}, "run_times": ["melt and quench on the learned potential PET-MAD-S 1.6 (with VASP's single points, to correct its pressure), 6 runs (100 atoms): 6,415 to 7,854 s each on 4 vCPUs (AMD EPYC, Intel Xeon).", "r²SCAN+rVV10 relaxation in VASP, 6 runs (100 atoms): 487 to 1,734 s each on 16 vCPUs (AMD EPYC).", "r²SCAN response to a field in VASP, 4 runs (100 atoms): 1,866 to 3,140 s each on 16 vCPUs (AMD EPYC, Intel Xeon).", "r²SCAN+rVV10 force constants in VASP, 4 runs (100 atoms): 800 to 1,309 s each on 16 vCPUs (AMD EPYC).", "r²SCAN+rVV10 elastic constants in VASP, 6 runs (100 atoms): 1,202 to 2,981 s each on 16 vCPUs (AMD EPYC).", "HSE06 levels in VASP, 4 runs (100 atoms): 283 to 625 s each on 16 vCPUs (AMD EPYC, Intel Xeon).", "r²SCAN optical spectrum in VASP, 4 runs (100 atoms): 892 to 1,790 s each on 16 vCPUs (AMD EPYC)."]}